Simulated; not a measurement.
{"formula": "Cs2TlMo3F12", "space_group": "C2/m", "property": "band gap", "method": {"name": "HSE06, without phonons or spin–orbit coupling", "program": "dft", "known_error": "In our one test on a magnet of a 4d or 5d metal HSE06's gap was about 2 eV wider than the measured one, and in 44 magnetic insulators of 3d metals it missed by 0.7 eV on average."}, "notes": ["The least direct gap is taken within one spin.", "Spin–orbit coupling, which is left out, may narrow this gap.", "In our tests on 202 insulators with thallium, it took 0.15 eV off the gap in the median, and up to 1.0.", "Excitations within a partly filled d shell can absorb light far below this gap.", "An atomic sphere holds only a third to three quarters of a 4d or 5d ion's spin.", "Coordinates of k are in the reciprocal axes of the conventional cell.", "The remaining notes are on the crystal's structure and ground state.", "The gap in r²SCAN+U may be too narrow, but a U on Mo or W can also open a gap in a crystal that is really a metal.", "r²SCAN+U can choose the wrong magnetic order, or give one to a crystal that really has none."], "values": {"band_gap_eV": 3.33, "gap_type": "indirect", "valence_top_at": "zone-boundary point k = (0, 0, 0.5)", "conduction_bottom_at": "zone-boundary point k = (1, 0, −0.5)", "least_direct_gap_eV": 3.4, "least_direct_gap_at": "zone-boundary point k = (1, 0, −0.5)", "band_gap_with_spin_orbit_eV": null, "sizes_of_the_largest_moments_within_atomic_spheres_μB": {"Mo": 1.7}}, "structure": {"cell": {"a": 13.623, "b": 7.776, "c": 8.196, "beta": 126.83}, "sites": [["Cs", "4i", 0.3996, 0, 0.6659], ["Tl", "2a", 0, 0, 0], ["Mo", "2c", 0, 0, 0.5], ["Mo", "4e", 0.25, 0.25, 0], ["F", "4i", 0.1152, 0, 0.419], ["F", "4i", 0.2583, 0, 0.1003], ["F", "8j", 0.0997, 0.2007, 0.7019], ["F", "8j", 0.1283, 0.3029, 0.0583]], "relaxed_in": "r²SCAN+U (U = 2.7 eV on Mo)", "starting_structure": "a calculated one from the Alexandria database"}, "ground_state": {"method": "r²SCAN+U", "program": "dft", "energy_above_hull_meV_per_atom": 6, "band_gap_eV": 3.49, "band_gap_with_spin_orbit_eV": 3.43, "magnetic_order": "ferrimagnetic"}, "notes_on_the_results": {"notes": ["Both edges belong to the majority spin.", "HSE06 with spin–orbit coupling isn't set up here for magnets. The change that the coupling makes in r²SCAN+U would leave a gap of 3.27 eV, but what it does to this partly filled shell there needn't hold in HSE06.", "The remaining notes are on the crystal's structure and ground state.", "The crystal's relaxation began in space group R-3m with 18 atoms in the primitive cell, and didn't keep that symmetry."]}, "run_times": {"this_property": ["HSE06 single point with band energies (18 atoms, 16 k-points, bands at 3 k-points, spin-polarised): 19 s on 16 vCPUs (AMD EPYC 9R45).", "PBEsol+U single point (18 atoms, 2×2×2 k-mesh, spin-polarised): 5 s on 4 vCPUs (Intel Xeon 6975P-C).", "HSE06 single point (18 atoms, 16 k-points, spin-polarised): 16 s on 16 vCPUs (AMD EPYC).", "Together these used 9.7 vCPU-minutes."]}}